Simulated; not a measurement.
{"formula": "ZnP4", "space_group": "P4_12_12", "property": "point defect", "of": {"defect": "C on P's site", "site": ["P", "8b", 0.0748, 0.6813, 0.799]}, "method": {"name": "HSE06 supercell at one k-point, with the atoms held where r²SCAN left them after a search in PBEsol, and corrected for its size", "program": "VASP 6.6.1, with our DFT code for the band gap and the permittivities, and pydefect 0.10.1 for the correction"}, "notes": ["Only the nearest neighbours are listed, so longer bonds may be left out.", "The remaining notes are on the crystal's structure and ground state.", "The gap in r²SCAN is typically 20 to 30% too narrow, by our tests."], "caution": "Some of these results are doubtful; see the notes after them.", "structure": {"cell": {"a": 5.021, "c": 14.531}, "sites": [["Zn", "4a", 0.1969, 0.1969, 0], ["P", "8b", 0.0122, 0.8988, 0.1251], ["P", "8b", 0.0748, 0.6813, 0.799]], "relaxed_in": "r²SCAN", "starting_structure": "a calculated one from the Materials Project"}, "values": {"host_band_gap_eV": 1.55, "stable_charges": [1, 0, -1], "transition_levels": [{"charges": "+1/0", "above_valence_band_eV": 0.36, "below_conduction_band_eV": 1.19}, {"charges": "0/-1", "above_valence_band_eV": 0.45, "below_conduction_band_eV": 1.1}]}, "ground_state": {"method": "r²SCAN", "program": "our DFT code", "energy_above_hull_meV_per_atom": 49, "magnetic_order": "none"}, "notes_on_the_results": {"notes": ["Charges from +1 to −1 were calculated, in a supercell of 80 atoms whose images lie 10.0 Å apart. There, at one mean-value k-point, away from Γ, VASP relaxed ten defect structures with PBEsol, and then, with r²SCAN, the best at each charge that the defect held. A relaxation stops, often at its first step in the second functional, once it is predicted to gain under 4 meV more in the first or 8 meV in the second, and that gain is counted. One that runs out of steps may have up to 50 meV left. The size correction (after Kumagai and Oba) uses a static permittivity of 18 to 76 by axis. Of two sites it is on the one that is lowest at a charge of −1, by 0.15 eV in PBEsol. Its other charges were started only there, and on another site its levels may differ.", "VASP then ran HSE06 on three of the defect's structures and on the perfect cell, with the atoms held. Those are the states that were stable in r²SCAN or might become so, and the hybrid hasn't tested any other charge. The valence-band top is the perfect cell's highest level, moved by r²SCAN's step from its k-point to the true top, and the gap of 1.6 eV is HSE06's by our DFT code.", "As the Fermi level rises through the gap, the defect's charge goes from +1 to 0, then −1. (+1/0) lies 0.36 eV above the valence-band top and 1.19 eV below the conduction-band bottom. (0/−1) lies 0.45 eV above the valence-band top and 1.10 eV below the conduction-band bottom.", "Counting from the valence-band top, the study from r²SCAN's energies, in the same gap, has (+1/0) at 0.47 eV; (0/−1) at 0.55 eV. Not all of that study's levels are settled.", "At a charge of −1, it has 3 P at 1.86 to 1.89 Å and 1 Zn at 2.19 Å, where P had 3 P at 2.18 to 2.24 Å, and one Zn atom has moved 0.8 Å towards the defect's site. At a charge of 0, with one unpaired electron and 46% of the atoms' spin on one C, it has 3 P at 1.78 to 1.81 Å, where P had 3 P at 2.18 to 2.24 Å, and lies 0.6 Å off the site. At a charge of +1, it has 3 P at 1.75 to 1.82 Å, where P had 3 P at 2.18 to 2.24 Å, and lies 0.7 Å off the site.", "The charge 0 is stable by only 0.05 eV, which is within this method's error, so it may not be stable at all."], "on_the_method": {"known_error": "Only two deep acceptors' levels were checked, which were 0.06 and 0.13 eV deeper than measured."}}, "run_times": {"this_property": ["Our DFT code, r²SCAN single point (20 atoms, 32 k-points): 12 s on 4 vCPUs (AMD EPYC).", "Our DFT code, HSE06 single point with band energies (20 atoms, 50 k-points, bands at 4 k-points): 4.1 min on 16 vCPUs (AMD EPYC).", "Our DFT code, r²SCAN single point with band energies (20 atoms, 50 k-points, bands at 4 k-points): 13 s on 4 vCPUs (AMD EPYC).", "Our DFT code, r²SCAN DFPT Γ-point phonons, permittivity and Born charges with their ground state (20 atoms, 72 k-points, further k-points of its own for the field's response): 92 s on 16 vCPUs (AMD EPYC).", "Our DFT code, r²SCAN DFPT Γ-point phonons with their ground state (20 atoms, 256 k-points): 2.6 min on 16 vCPUs (AMD EPYC).", "pydefect, finite-size charge corrections, 11 runs: 2 to 4 s each on 4 vCPUs (AMD EPYC), summing to 31 s.", "Its runs, timed or not, include those on the perfect crystal, and the semilocal search for the defect's structures."]}}